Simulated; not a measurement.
{"formula": "TbAgPb", "space_group": "P6_3mc", "property": "orbital make-up of the electronic states", "method": {"name": "r²SCAN, with Löwdin's projections of the states", "program": "our DFT code", "known_error": "In our tests on 61 crystals, our DFT code and VASP agreed within 0.05 eV on a centre and 1 point on a share nine times in ten, but another choice of orbitals often changes a share by 10 to 60% of itself, and typically moves a centre by 0.1 eV, or by 0.3 for an early metal's d and 0.7 for a metal's p."}, "notes": ["Our DFT code projects the states on free atoms' orbitals, made orthogonal by Löwdin's method, and our own script averages over energy, so counts and shares are approximate.", "A shell's centre is the mean energy of the middle 80% of its filled states, over all its element's atoms, and its marks are the means around their 10% and 90% points. Its count includes its share of the bonds, so a formally empty shell has one too.", "Energies are from the Fermi level, and states are counted down to −12 eV, or −17 for Tb 5d, Pb 6s and Pb 6p. A shell may have gaps between its marks, so its centre is a mean and needn't be a level. Weight in a distant band can pull a mark far out, and the centre too.", "Densities of states are of both spins, and are converged to about 5%, except beside narrow peaks and in dips. Those at the Fermi level are averaged over about 0.1 eV, so beside a steep edge they take in its tail.", "The rest of the states lies in shells that aren't named, such as most elements' outer s, or in no orbital, as between the atoms. Most metals' empty p shells aren't projected on, so their neighbours' counts and shares take in part of that weight.", "The d shell of Tb is wide enough to take in part of the neighbours' states, so its weight in the filled states and at the Fermi level can be too high.", "These states are calculated without spin–orbit coupling, which would split Pb 6p.", "The remaining notes are on the crystal's structure and ground state.", "Tb is calculated as trivalent, with its 4f electrons held in the core, so their moment and levels are left out. Its PAW file is pslibrary's, regenerated with an added f projector that was set by agreement with VASP.", "The ground state's values with spin–orbit coupling are our DFT code's without it, plus the changes that VASP finds in r²SCAN, since our DFT code can't add it with our PAW files that hold 4f electrons in the core."], "caution": "The crystal's structure or ground state is in some doubt; see the notes after the results.", "structure": {"cell": {"a": 4.776, "c": 7.532}, "sites": [["Tb", "2a", 0, 0, 0], ["Ag", "2b", "1/3", "2/3", 0.1817], ["Pb", "2b", "1/3", "2/3", 0.7809]], "relaxed_in": "r²SCAN", "starting_structure": "a calculated one from the Materials Project"}, "values": {"filled_shells": {"Tb 5d": {"electrons_per_atom": 2.1, "centre_eV": -2.45, "lower_mark_eV": -7.3, "upper_mark_eV": -0.8}, "Ag 4d": {"electrons_per_atom": 9.7, "centre_eV": -5.51, "lower_mark_eV": -5.9, "upper_mark_eV": -4.8}, "Pb 6s": {"electrons_per_atom": 1.5, "centre_eV": -9.39, "lower_mark_eV": -10.0, "upper_mark_eV": -5.5}, "Pb 6p": {"electrons_per_atom": 3.3, "centre_eV": -2.55, "lower_mark_eV": -5.5, "upper_mark_eV": -1.1}}, "states_at_the_fermi_level_per_eV_per_atom": 0.13, "mean_states_per_eV_per_atom_in_ranges_from_the_fermi_level": {"−1.5 to 0 eV": 0.45, "−0.3 to 0 eV": 0.076, "0 to 0.3 eV": 0.24, "0 to 1.5 eV": 0.48}, "shares_at_the_fermi_level_percent": {"Tb 5d": 64, "Pb 6p": 20, "Ag 4d": 6, "Pb 6s": 1, "the rest": 9}, "states_at_the_fermi_level_per_eV_per_atom_of_its_element": {"Tb 5d": 0.25, "Ag 4d": 0.022, "Pb 6s": 0.004, "Pb 6p": 0.076}}, "ground_state": {"method": "r²SCAN", "program": "our DFT code", "energy_above_hull_meV_per_atom": 0, "magnetic_order_without_4f_moments": "none"}, "notes_on_the_results": {"notes": ["Within 1.5 eV of the Fermi level the density of states, per eV and atom and averaged over about 0.1 eV, is highest (1.08) at −1.45 eV. It stays above half of that from −2.12 to −0.98 eV, which reaches beyond those 1.5 eV. Within 1.5 eV of the Fermi level it is lowest (0.067) at −0.20 eV.", "The remaining notes are on the crystal's structure and ground state.", "Learned potentials relaxed some other structures of this formula and put them higher, and DFT didn't calculate them, so one may still be lower."]}, "run_times": {"this_property": ["Our DFT code, r²SCAN single point with density of states (6 atoms, 405 k-points, 2,304-point k-mesh for the density of states): 46 s on 4 vCPUs (AMD EPYC)."]}}